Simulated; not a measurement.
{"formula": "AgZnPS4", "space_group": "Pna2_1", "property": "point defect", "of": {"defect": "Ag vacancy"}, "method": {"name": "HSE06 supercell at one k-point, with the atoms held where r²SCAN left them after a search in PBEsol, and corrected for its size", "program": "VASP 6.6.1, with our DFT code for the band gap and the permittivities, and pydefect 0.10.1 for the correction", "known_error": "This sort of defect wasn't checked systematically, but donors' levels deeper than 0.1 eV were 0.3 eV from measured ones on average, and anion vacancies' 0.5 eV; it binds localised holes less deeply than our study in r²SCAN, by up to 2 eV in the widest gaps."}, "notes": ["Charges from +1 to −1 were calculated, in a supercell of 56 atoms whose images lie 9.8 Å apart. There, at one mean-value k-point, away from Γ, VASP relaxed eight defect structures with PBEsol, and then, with r²SCAN, the best at each charge that the defect held. A relaxation stops, often at its first step in the second functional, once it is predicted to gain under 4 meV more in the first or 8 meV in the second, and that gain is counted. One that runs out of steps may have up to 50 meV left. The size correction (after Kumagai and Oba) uses a static permittivity of 8.4 to 8.7 by axis.", "Only the nearest neighbours are listed, so longer bonds may be left out.", "The remaining notes are on the crystal's structure and ground state.", "r²SCAN puts Cu's and Ag's filled d levels too high, so such a compound's gap is typically 0.6 to 1.1 eV too narrow, and can close."], "caution": "Some of these results are doubtful; see the notes after them.", "values": {"host_band_gap_eV": 3.4, "stable_charges": null, "transition_levels": [{"charges": "+1/-1", "above_valence_band_eV": null, "below_conduction_band_eV": null}]}, "structure": {"cell": {"a": 12.589, "b": 7.609, "c": 6.117}, "sites": [["Ag", "4a", 0.0731, 0.2195, 0], ["Zn", "4a", 0.1589, 0.4846, 0.4966], ["P", "4a", 0.0952, 0.7314, 0.9945], ["S", "4a", 0.0624, 0.2326, 0.4133], ["S", "4a", 0.113, 0.7482, 0.3295], ["S", "4a", 0.168, 0.9465, 0.8549], ["S", "4a", 0.1696, 0.5099, 0.881]], "relaxed_in": "r²SCAN", "starting_structure": "a measured one from the Crystallography Open Database"}, "ground_state": {"method": "r²SCAN", "program": "our DFT code", "energy_above_hull_meV_per_atom": 0, "magnetic_order": "none"}, "notes_on_the_results": {"notes": ["VASP then ran HSE06 on four of the defect's structures and on the perfect cell, with the atoms held. Those are the states that were stable in r²SCAN or might become so, and the hybrid hasn't tested any other charge. The valence-band top is the perfect cell's highest level, moved by r²SCAN's step from its k-point to the true top, and the gap of 3.4 eV is HSE06's by our DFT code.", "As the Fermi level rises through the gap, the defect's charge seems to go from +1 to −1. (+1/−1) isn't settled: at a charge of 0, the study in r²SCAN, with self-interaction taken out, traps its hole, and the hybrid binds it less than that study does, and by under 0.6 eV if at all, on a structure from that study. Whatever that state's energy, the charges +1 and −1 cross 0.51 eV above the valence-band top and 2.89 eV below the conduction-band bottom, so the acceptor level is at least that deep. The charge of +1 may not be stable at all, since the state at a charge of 0 may lie lower.", "Counting from the valence-band top, the study from r²SCAN's energies, in the same gap, has (+1/0) at 0.41 eV; (0/−1) at 0.52 eV. That study's energy at a charge of 0 isn't plain r²SCAN's, whose self-interaction tends to spread a carrier. The trapped hole's energy is taken from its orbital, as calculated in the same structure without that carrier.", "At a charge of −1, its 4 nearest S (at first 2.53 to 2.62 Å away) move about 0.05 Å inwards. At a charge of +1, one S atom nearby moves 1.1 Å towards the site, and then has 1 S at 2.07 Å, 1 P at 2.33 Å and 1 Zn at 2.50 Å, while one other S atom moves 0.9 Å towards the site.", "With self-interaction taken out, the study in r²SCAN traps a hole 0.52 eV from the valence-band top, at a charge of 0. Methods can differ by half an eV or more on such a carrier, even on one structure.", "These further numbers aren't settled. A state at a charge of 0 isn't counted, since a carrier is bound less than in r²SCAN with its self-interaction taken out. If it is counted, then by HSE06's own states, at +1, 0 and −1, the metastable (0/−1) lies 0.23 eV above the valence-band top. At a charge of 0 another structure lies 0.06 eV lower, but there a carrier has a wide orbital, which in so small a cell gains too much by exchange with itself.", "The study in r²SCAN has these doubts, which the hybrid hasn't tested. With the Fermi level at the conduction-band bottom, Zn on Ag's site and a distant vacancy of Zn together cost 0.8 eV less, so there this vacancy may turn into such a pair.", "HSE06 often makes so wide a gap too narrow, by a few tenths of an eV or, in the widest, by over 2 eV, so levels may lie further from one edge or both than is given, and one just inside the true gap may be missed."]}, "run_times": {"this_property": ["Our DFT code, r²SCAN single point (28 atoms, 18 k-points): 26 s on 4 vCPUs (AMD EPYC).", "Our DFT code, HSE06 single point with band energies (28 atoms, 18 k-points, bands at 5 k-points): 3.5 min on 32 vCPUs (AMD EPYC).", "Our DFT code, r²SCAN single point with band energies (28 atoms, 32 k-points, bands at 4 k-points): 37 s on 4 vCPUs (AMD EPYC).", "Our DFT code, r²SCAN DFPT Γ-point phonons, permittivity and Born charges with their ground state (28 atoms, 36 k-points, further k-points of its own for the field's response): 5.1 min on 16 vCPUs (AMD EPYC).", "pydefect, finite-size charge corrections, 18 runs: 2 to 3 s each on 4 vCPUs, summing to 41 s.", "Its runs, timed or not, include those on the perfect crystal, and the semilocal search for the defect's structures."]}}